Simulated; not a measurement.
{"formula": "BaGe2P2", "space_group": "P4_2mc", "property": "Seebeck coefficient against doping and temperature", "of": {"carriers": "electrons"}, "method": {"name": "Boltzmann equation at a constant relaxation time, on HSE06's bands with spin–orbit coupling, as our own script fitted them to its levels and r²SCAN's", "program": "The DFT code and BoltzTraP2 26.3.1", "known_error": "In our tests on 16 doped crystals with gaps under 1 eV in r²SCAN, it missed 66 measured coefficients by 20 μV/K in the median, and nine in ten by under 70. Our checks add no k-points between the lines that a note describes, so a value can occasionally be off by several times what they show, above all where many bands cross near an edge, as in a supercell."}, "notes": ["Each mass is that of one parabolic band with as many electrons and the same conductivity or Seebeck coefficient.", "The values without an axis are for grains of all orientations side by side.", "While one sign of carrier conducts, the coefficient depends on how the relaxation time changes with energy, and not on its length. The second set of values has scattering in proportion to the density of states, which in doped crystals missed measurements by more, nearly always falling short, and sometimes had the wrong sign.", "Doping only moves the Fermi level in the static crystal's bands, which is crude at 10²¹ per cm³. Phonon drag and polarons are left out, and whether the crystal can be so doped or so heated isn't calculated."], "values": {"net_doping_per_cm3": [1e+18, 1e+19, 1e+20, 1e+21], "seebeck_coefficient_microvolt_per_K": {"300 K": [-480, -287, -128, -26], "600 K": [-590, -393, -208, -61], "900 K": [-646, -449, -256, -90]}, "seebeck_coefficient_with_scattering_by_density_of_states_microvolt_per_K": {"300 K": [-412, -220, -60, -15], "600 K": [-511, -315, -134, -30], "900 K": [-569, -376, -188, -46]}, "seebeck_coefficient_by_axis_microvolt_per_K": {"a": {"300 K": [-482, -289, -132, -26], "600 K": [-595, -398, -212, -63], "900 K": [-651, -454, -261, -92]}, "c": {"300 K": [-471, -277, -113, -23], "600 K": [-570, -373, -187, -48], "900 K": [-624, -428, -235, -72]}}, "conductivity_over_relaxation_time_1e18_per_ohm_m_s": {"300 K": [0.081, 0.8, 7.4, 44], "600 K": [0.068, 0.67, 6.3, 43], "900 K": [0.057, 0.57, 5.4, 40]}, "conductivity_over_relaxation_time_by_axis_1e18_per_ohm_m_s": {"a": {"300 K": [0.095, 0.95, 8.9, 57], "600 K": [0.082, 0.82, 7.8, 55], "900 K": [0.071, 0.7, 6.8, 51]}, "c": {"300 K": [0.053, 0.52, 4.5, 19], "600 K": [0.039, 0.39, 3.5, 18], "900 K": [0.03, 0.29, 2.7, 17]}}, "undoped_seebeck_coefficient_microvolt_per_K": {"600 K": -55, "900 K": -89}, "undoped_seebeck_coefficient_with_scattering_by_density_of_states_microvolt_per_K": {"600 K": 726, "900 K": 474}, "undoped_seebeck_coefficient_by_axis_microvolt_per_K": {"a": {"600 K": -170, "900 K": -175}, "c": {"600 K": 276, "900 K": 181}}, "undoped_conductivity_over_relaxation_time_1e18_per_ohm_m_s": {"600 K": 2.5e-05, "900 K": 0.0027}, "undoped_conductivity_over_relaxation_time_by_axis_1e18_per_ohm_m_s": {"a": {"600 K": 2.8e-05, "900 K": 0.003}, "c": {"600 K": 2e-05, "900 K": 0.0019}}, "undoped_carriers_of_each_sign_per_cm3": {"600 K": 180000000000000.0, "900 K": 2.4e+16}, "fermi_level_above_the_conduction_band_bottom_eV": {"300 K": [-0.07, -0.01, 0.08, 0.27], "600 K": [-0.22, -0.1, 0.04, 0.26], "900 K": [-0.39, -0.21, -0.02, 0.25]}, "conductivity_mass_in_electron_masses": {"300 K": [0.35, 0.35, 0.38, 0.63], "600 K": [0.41, 0.42, 0.44, 0.66], "900 K": [0.49, 0.5, 0.52, 0.71]}, "seebeck_mass_in_electron_masses": {"300 K": [0.9, 0.92, 1.1, 0.86], "600 K": [1.1, 1.1, 1.1, 1.0], "900 K": [1.1, 1.1, 1.1, 1.1]}, "highest_power_factor_over_relaxation_time_1e10_W_per_m_K2_s": {"300 K": 13, "600 K": 30, "900 K": 44}, "doping_at_that_power_factor_per_cm3": {"300 K": 2e+20, "600 K": 2e+20, "900 K": 3e+20}, "seebeck_coefficient_at_that_power_factor_microvolt_per_K": {"300 K": -97, "600 K": -154, "900 K": -167}, "with_a_coefficient_of_at_least_100_microvolt_per_K": {"highest_power_factor_over_relaxation_time_1e10_W_per_m_K2_s": {"300 K": 13}, "doping_at_that_power_factor_per_cm3": {"300 K": 2e+20}, "seebeck_coefficient_at_that_power_factor_microvolt_per_K": {"300 K": -100}}, "gap_of_these_bands_eV": 1.25}, "structure": {"cell": {"a": 7.66, "c": 8.54}, "sites": [["Ba", "2a", 0, 0, 0], ["Ba", "2c", 0, 0.5, 0.0287], ["Ge", "4e", 0.1666, 0.5, 0.6174], ["Ge", "4e", 0.3321, 0.5, 0.369], ["P", "8f", 0.2349, 0.2503, 0.7588]], "relaxed_in": "r²SCAN", "starting_structure": "a measured one from the Crystallography Open Database"}, "ground_state": {"method": "r²SCAN", "program": "dft", "energy_above_hull_meV_per_atom": 0, "magnetic_order": "none"}, "notes_on_the_results": {"notes": ["The bands are r²SCAN's, corrected by a fit to HSE06's own levels at 46 k-points. Near the edges the fit misses a point that is left out of it by about 4 meV, on average.", "The bands have a gap of 1.25 eV, against a gap of 0.87 eV in r²SCAN with spin–orbit coupling.", "Within 0.3 eV of their bottom, the conduction bands have minima at a point near k = (0.31, 0, 0) (4 valleys), at Γ (one valley, 0.10 eV higher), at a point near k = (0.5, 0, 0.33) (4 valleys, 0.13 eV higher) and at a point near k = (0.1, 0, 0) (4 valleys, in one spin–orbit branch, 0.29 eV higher). Here k is in the reciprocal axes of the conventional cell. Valleys with a barrier of under 15 meV between them count as one. Where the coupling parts the spins, a valley that is named for a point may lie beside it. Where two bands cross, the interpolation can make the crossing look like a valley.", "The sums count the calculated bands' states within 1.2 eV of the band edges, with BoltzTraP2's limit on the Fermi function's argument (fd._FD_XMAX) set to 60. For the second set, our script finds the mean squared velocity at each energy in bins of 0.005 meV, on up to eight randomly shifted k-meshes.", "BoltzTraP2 interpolated the bands from 308 k-points that symmetry leaves distinct, and misses further points near the edges by about 2 meV. The crystal's lattice planes lie up to 8.5 Å apart, so each k-point near a band edge was put on a line of 20 across the zone, at right angles to those planes. As a check, the sums were repeated with lines of half as many, and with a Fourier series that is smoother from one line to the next, each time with other random shifts. That changes the given tables of Seebeck coefficients and conductivities by 2% or less, with a coefficient's size taken as at least 86 μV/K and at most 500.", "The undoped values hang on the gap, and the coefficient above all on the assumption that electrons and holes have the same relaxation time. At 600 and 900 K the two sets disagree even in its sign, so the bands alone don't settle it. At 600 and 900 K they hold only for a perfect crystal, since a real one's defects can outnumber so few carriers. At 300 K so few carriers cross the gap that they aren't given.", "The highest power factor is sought among the dopings of 10¹⁷ to 10²¹ per cm³ that give the coefficient the carriers' own sign, and leave the Fermi level within 0.5 eV of the gap. At 300 K its coefficient is under 100 μV/K in size, so the carriers' own conduction of heat would leave a poor thermoelectric.", "The remaining notes are on the crystal's structure and ground state.", "At its size, the gap in r²SCAN is typically 20 to 40% too narrow, by our tests, and can be under half the real one."]}, "run_times": {"this_property": ["r²SCAN+SOC single point with band energies, 5 runs (20 atoms, 36 k-points): from 27 s (bands at 4 k-points) to 2.2 min (bands at 76 k-points) on 16 vCPUs (AMD EPYC), summing to 5.7 min.", "Gaussian-process model of a hybrid's correction to the bands, 4 runs: 2 to 3 s each on 4 vCPUs, summing to 9 s.", "HSE06+SOC single point with band energies, 4 runs (20 atoms, 8 k-points, light settings): from 2.7 min (bands at 9 k-points) to 3.6 min (bands at 12 k-points) on 32 vCPUs (AMD EPYC), summing to 12 min.", "r²SCAN+SOC single point with band energies, 3 runs (20 atoms, 36 k-points): from 2.8 min (bands at 55 k-points) to 3.3 min (bands at 56 k-points) on 16 vCPUs (Intel Xeon), summing to 9.2 min.", "BoltzTraP2, band interpolation and Boltzmann transport, 3 runs (20 atoms, 30 bands): from 22 s (308 irreducible k-points) to 26 s (263 irreducible k-points) on 4 vCPUs (Intel Xeon), summing to 73 s.", "BoltzTraP2, band interpolation and search for valleys (20 atoms, 30 bands, 147 irreducible k-points): 3 s on 4 vCPUs (Intel Xeon).", "Together these used 11 vCPU-hours."]}}